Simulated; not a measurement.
{"formula": "AgNiS2", "space_group": "R-3m", "property": "magnetic ground state among collinear orders", "method": {"name": "r²SCAN", "program": "dft", "known_error": "On metals of V to Ni other than oxides and halides in our tests, it told rightly whether a magnet has a net moment or is an antiferromagnet in 82 of 96, made strong magnets' net moments 14% too large on average, and gave moments to 13 of 22 that have no magnetic order. Its competing phases and elements may have used any of our builds. Put on one zero, their energies agreed within 0.13 meV per atom in nine of ten, but about one magnetic run in fifty ended in another state."}, "notes": ["The moments are spins alone, and a site's is that within a sphere whose radius is about 0.4 of its atom's shortest bond.", "Plain r²SCAN's moments in the antiferromagnetic metals that we tested were about right where the measured ones are large, but 1 to 2 μB too high where those are about 2 μB or less. Plain r²SCAN also gives moments, small or large, to many metals that have no magnetic order.", "Without a U, r²SCAN can turn an insulating sulfide or selenide with moments into a metal, as r²SCAN did GaV₄S₈ in our tests, though most such metals had no gap in HSE06 either."], "caution": "Some of these results are doubtful; see the notes after them.", "values": {"magnetic_order": "antiferromagnetic", "kind_of_order_is_decided_in_this_method": true, "net_moment_μB_per_formula_unit": 0.0, "site_moments_μB": {"Ni": [0.78, -0.78]}, "list_of_orders": [{"order": "the ground state's order (spins opposed in none of the Ni–Ni pairs at 3.39 Å and all at 7.42 Å)", "energy_meV_per_magnetic_atom": -7.1}, {"order": "parallel spins", "energy_meV_per_magnetic_atom": 0}, {"order": "spins opposed in 2/3 of the Ni–Ni pairs at 3.39 Å and 2/3 at 7.42 Å", "energy_meV_per_magnetic_atom": 23}, {"order": "spins opposed in 2/3 of the Ni–Ni pairs at 3.39 Å and half at 7.42 Å", "energy_meV_per_magnetic_atom": 25}]}, "structure": {"cell": {"a": 3.388, "c": 21.485}, "sites": [["Ag", "3a", 0, 0, 0], ["Ni", "3b", 0, 0, 0.5], ["S", "6c", 0, 0, 0.1104]], "relaxed_in": "r²SCAN", "starting_structure": "a calculated one from the Alexandria database"}, "ground_state": {"method": "r²SCAN", "program": "dft", "energy_above_hull_meV_per_atom": 43}, "notes_on_the_results": {"notes": ["By their coarse meshes of k-points, the list's energies can be several meV off.", "Spins are parallel out to 6.78 Å, and opposed in all of the Ni–Ni pairs at 7.42 Å and in all at 8.16 Å. The spins form alternating (001) layers, 7.2 Å apart.", "This is the lowest state found from eight collinear starts. The list's distances and energies, per Ni, are from rougher runs with fewer k-points, on the structure relaxed from parallel spins. With the two compared states relaxed and with the full k-points, this state lies 8.6 meV per Ni below parallel spins. The list leaves out further states, from +27 up.", "The Ni ions lie on a symmetry axis and, by a rough count from the net moment, may have their d level partly filled, and no run started from a Jahn–Teller distortion that alternates from ion to ion. So r²SCAN could have missed a gap that needs such a distortion, or an order of the orbitals or charges."]}}